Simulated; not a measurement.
{"formula": "KNa3Pa2S6", "space_group": "C2/m", "property": "refractive index and optical absorption", "method": {"name": "r²SCAN by independent particles, moved to HSE06's gap, without excitons, local fields, phonons or spin–orbit coupling", "program": "dft", "known_error": "We have no test on magnets, and in our tests on 54 other crystals with direct gaps over 1.2 eV, it missed the refractive index measured below the gap by 3% on average."}, "notes": ["Spin–orbit coupling, which is left out, splits a partly filled f shell, and may change the gap and this spectrum markedly.", "The onsets share the error of HSE06's gap. We have no test on such magnets, and in our tests on four magnetic dioxides of actinides HSE06 missed the measured gap by 0.3 eV on average.", "The remaining notes are on the crystal's structure and ground state.", "Few compounds of Pa have been made, so a missing competing phase is likelier than usual.", "A partly filled 5f shell has several states in r²SCAN, and a calculation can end in one that is up to 0.1 eV per atom above the lowest, with another gap and another ranking of the magnetic orders.", "r²SCAN puts the filled 5f levels of protactinium too high and the empty ones too low, so the real gap may be much wider than r²SCAN's.", "With spin–orbit coupling a gap in r²SCAN is usually too narrow, so it needn't be nearer the real one than the gap without.", "r²SCAN can choose the wrong magnetic order, or give one to a crystal that really has none."], "caution": "Some of these results are doubtful; see the notes after them.", "values": {"refractive_index_at_long_wavelengths": 2.13, "electronic_permittivity": 4.52, "refractive_index_at_589_nm": 2.34, "refractive_index_at_589_nm_by_polarisation": {"at 22° from c": 2.15, "at 27° from b": 2.38, "at 42° from a": 2.48}, "birefringence_at_long_wavelengths": 0.146, "birefringence_at_589_nm": 0.33, "abbe_number": null, "onset_of_direct_absorption_at_1_per_μm_eV": 2.12, "onset_above_band_gap_eV": 0.08, "onset_of_direct_absorption_at_10_per_μm_eV": 4.63, "direct_absorption_at_589_nm_per_μm": 0.65, "efficiency_of_an_ideal_solar_cell_0.5_μm_thick_by_direct_absorption_percent": 17.6}, "structure": {"cell": {"a": 17.642, "b": 4.129, "c": 8.397, "beta": 101.39}, "sites": [["K", "2a", 0, 0, 0], ["Na", "2c", 0, 0, 0.5], ["Na", "4i", 0.3434, 0, 0.1694], ["Pa", "4i", 0.3372, 0, 0.6706], ["S", "4i", 0.1733, 0, 0.5643], ["S", "4i", 0.1779, 0, 0.1198], ["S", "4i", 0.4868, 0, 0.7246]], "relaxed_in": "r²SCAN", "starting_structure": "a calculated one from the Alexandria database"}, "ground_state": {"method": "r²SCAN", "program": "dft", "energy_above_hull_meV_per_atom": 67, "magnetic_order": "antiferromagnetic"}, "notes_on_the_results": {"notes": ["Every transition is moved up by 1.40 eV, which makes the least direct gap 2.06 eV, as in HSE06. That is also its band gap, to within 0.02 eV.", "The transition across r²SCAN's least direct gap is forbidden or nearly so: its Kane energy 2|p|²/m is under 0.01 eV. No transition at that point up to 3.0 eV higher has a mean Kane energy of 1 eV.", "Some polarisation reaches 1 per μm at 2.09 eV, and at 2.27 eV all of them do, a spread of 0.18 eV. The first polarisation lies at 46° from a and the last at 23° from c, 80° apart.", "Up to 9 eV, the mean ε₂, smoothed by 0.1 eV, has peaks of 0.97 at 2.3 eV and 6.1 at 5.5 eV.", "Light of 589 nm lies above the direct gap, so the index there is the real part of a complex one, which we haven't tested and which can change fast with the wavelength. The mean index doesn't rise from 656 nm to 486, where it is 2.24 and 2.15, so it has no Abbe number.", "Sunlight (AM1.5G) offers 13.6 mA/cm² above the band gap of 2.04 eV, of which a film 500 nm thick on a mirror, with no reflection at its front, absorbs 11.0. With only the radiative loss of a perfect absorber with that gap, a film's efficiency would be 17.6%. That is as uncertain as the absorption near the edge.", "The shift exceeds the gap that it corrects, so the strength of the absorption near the edge is uncertain. Where that absorption is strong, the index is uncertain too, even at long wavelengths. In a magnet one shift for all transitions is crude, and those within an ion's own shell, which colour many such crystals, are missing. With Pa, spin–orbit coupling could lower the edge by anything from almost nothing to about 1.2 eV, and no value from this spectrum is corrected for that. If p, d or f levels of Pa form a band edge, spin–orbit coupling mixes them, which can brighten a weak or forbidden transition, though not one that parity forbids, and can shrink the spread between polarisations. r²SCAN misplaces the f levels of Pa, so the transitions from or to them are unreliable.", "The remaining notes are on the crystal's structure and ground state.", "The ground state's moments on protactinium are the spins alone, without the orbital moments that spin–orbit coupling brings. The real moments on protactinium, and their order, may be quite different, or they may vanish."]}, "run_times": {"this_property": ["HSE06 single point with band energies, 2 runs (24 atoms, 18 k-points, bands at 6 k-points, spin-polarised): 15 min each on 32 vCPUs (Intel Xeon).", "PBEsol+U single point, 2 runs (24 atoms, 6 k-points, spin-polarised): 17 s to 5.7 min each on 4 vCPUs (Intel Xeon).", "PBEsol+U search for the lowest filling of the orbitals (24 atoms, 6 k-points, spin-polarised, light settings): 3.0 min on 4 vCPUs (Intel Xeon).", "r²SCAN single point with independent-particle optics, 2 runs (24 atoms, 75 k-points, spin-polarised): 4.5 min (1 k-point for the optics, 84 empty bands) and 64 min (157 empty bands, k·p interpolation between the k-points) on 16 vCPUs (Intel Xeon).", "Together these used 35 vCPU-hours."]}}